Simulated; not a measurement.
{"formula": "Ba5SnTe6", "space_group": "C2/m", "property": "dielectric response", "method": {"name": "r²SCAN perturbation theory for the field, and r²SCAN+rVV10 finite displacements for the vibrations, at 0 K", "program": "dft", "known_error": "In our tests against measurements, in r²SCAN, electronic permittivities of main-group and closed-shell compounds were typically 4% too high (65 crystals), and static ones from 20 to 40 were 16% off (20, mostly measured at room temperature)."}, "notes": ["The indices and the reflectance, at normal incidence, hold well below the gap and above the vibrations, and the polarisability is by Clausius and Mossotti's relation. A single permittivity is a mean over directions, and the single index and the reflectance follow from the mean electronic permittivity. The principal indices are listed lowest first, and the birefringence is their spread.", "Tensors have x along a and y in the plane of a and b, and a Born tensor is that of the atom at its site's listed position, with a row for each direction of the field. An element's sites are numbered in the structure's order.", "The listed frequencies are harmonic, at Γ and transverse, with each degenerate set given once. Stability away from Γ wasn't calculated.", "The values leave out spin–orbit coupling.", "The remaining notes are on the crystal's structure and ground state.", "The gap in r²SCAN+rVV10 is typically 20 to 30% too narrow, by our tests.", "With spin–orbit coupling a gap in r²SCAN+rVV10 is usually too narrow, so it needn't be nearer the real one than the gap without."], "values": {"static_permittivity": 28.5, "electronic_permittivity": 6.55, "ionic_permittivity": 22.0, "refractive_index": 2.56, "principal_refractive_indices": [2.557, 2.558, 2.564], "birefringence": 0.008, "reflectance_below_the_gap": 0.192, "electronic_polarisability_Å3_per_formula_unit": 76.9, "static_permittivity_tensor": [[31.7, 0, -0.5], [0, 23.5, 0], [-0.5, 0, 30.3]], "electronic_permittivity_tensor": [[6.55, 0, -0.01], [0, 6.54, 0], [-0.01, 0, 6.57]], "born_charges_e": [{"site": "Ba1", "mean": 2.61, "tensor": [[2.9, 0, 0.09], [0, 2.0, 0], [0.07, 0, 2.94]]}, {"site": "Ba2", "mean": 2.61, "tensor": [[2.22, 0, -0.04], [0, 2.67, 0], [-0.04, 0, 2.93]]}, {"site": "Ba3", "mean": 2.42, "tensor": [[2.66, 0, 0.02], [0, 2.66, 0], [0, 0, 1.95]]}, {"site": "Sn", "mean": 3.93, "tensor": [[3.93, 0, -0.02], [0, 3.9, 0], [-0.02, 0, 3.96]]}, {"site": "Te1", "mean": -2.79, "tensor": [[-3.09, 0, 0.48], [0, -2.49, 0], [0.46, 0, -2.77]]}, {"site": "Te2", "mean": -2.76, "tensor": [[-2.6, 0.28, -0.24], [0.23, -2.89, 0.43], [-0.22, 0.39, -2.78]]}], "infrared_active_frequencies_cm-1": [34, 37, 46, 55, 60, 63, 65, 74, 75, 87, 88, 96, 101, 108, 111, 112, 112, 117], "permittivity_that_each_adds": [6.44, 6.08, 4.02, 0.02, 0.06, 0.46, 0.44, 0.57, 0.49, 0.0, 0.16, 0.04, 0.59, 0.8, 0.76, 0.77, 0.26, 0.0], "other_optical_frequencies_cm-1": [56, 59, 60, 66, 75, 78, 82, 90, 91, 94, 96, 107, 111, 111, 115], "highest_polar_longitudinal_frequency_cm-1": 143}, "structure": {"cell": {"a": 8.472, "b": 14.67, "c": 8.472, "beta": 109.51}, "sites": [["Ba", "2a", 0, 0, 0], ["Ba", "4g", 0, 0.3315, 0], ["Ba", "4h", 0, 0.1661, 0.5], ["Sn", "2d", 0, 0.5, 0.5], ["Te", "4i", 0.2618, 0, 0.7429], ["Te", "8j", 0.2403, 0.34, 0.7414]], "relaxed_in": "r²SCAN+rVV10", "starting_structure": "a calculated one from the Alexandria database"}, "ground_state": {"method": "r²SCAN+rVV10", "program": "dft", "energy_above_hull_meV_per_atom": 37, "magnetic_order": "none"}, "notes_on_the_results": {"notes": ["Of the 22.0 that the ions add to the mean permittivity, 6.44 comes from the vibration at 34 cm⁻¹ (kinetic energy 45% Sn, 44% Te and 11% Ba), 6.08 from that at 37 cm⁻¹ (62% Sn, 27% Te and 11% Ba) and 4.02 from that at 46 cm⁻¹ (62% Sn and 31% Te). The polar vibrations' mean frequency, weighted by what each adds and taken over inverse squares, is 42 cm⁻¹.", "The lowest optical vibration's kinetic energy is 45% Sn, 44% Te and 11% Ba, and the highest one's 86% Ba and 13% Sn.", "The structure's symmetry forbids piezoelectricity."]}, "run_times": {"this_property": ["r²SCAN+rVV10 finite-difference Γ-point phonons with their ground state (12 atoms, 32 k-points): 2.4 min on 16 vCPUs (Intel Xeon).", "r²SCAN DFPT permittivity and Born charges with their ground state (12 atoms, 32 k-points, further k-points of its own for the field's response): 38 s on 16 vCPUs (AMD EPYC).", "Together these used 49 vCPU-minutes."]}}